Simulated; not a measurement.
{"formula": "PbS", "space_group": "Fm-3m", "property": "the optical frequencies, with the atoms that move in each", "method": {"name": "lattice dynamics at Γ, starting from the crystal as relaxed in HSEsol", "program": "our DFT code", "run_in": "HSEsol", "as_run": ["Our DFT code calculated the vibrations at Γ by perturbation theory in HSEsol, for the relaxed crystal."], "in_general": "The harmonic frequencies at the zone centre of the primitive cell are calculated in the ground state's own method and magnetic order, for a metal or an insulator. They leave out the longitudinal shift, anharmonicity and the rest of the zone, so they can't show that a crystal is stable. Against 15 or more crystals' measurements, r²SCAN's and HSE06's highest frequency was typically 2 or 3% off, more if soft. Our DFT code gives the force constants, or VASP the forces on displaced atoms, from which our own scripts take them. The scripts impose the crystal's symmetry and the acoustic sum rule, and find the modes."}, "notes": ["Our DFT code calculated the vibrations at Γ by perturbation theory in HSEsol, for the relaxed crystal."], "values": {"lowest_optical_vibration_at_Γ_in_cm⁻¹": 59, "highest_vibration_at_Γ_without_the_longitudinal_shift_in_cm⁻¹": 59}, "structure": {"cell": {"a": 5.895}, "sites": [["Pb", "4a", 0, 0, 0], ["S", "4b", 0.5, 0.5, 0.5]], "relaxed_in": "HSEsol", "starting_structure": "a measured one from the Crystallography Open Database"}, "notes_on_the_results": {"notes": ["Optical vibrations at Γ in cm⁻¹: 59 (×3). Its kinetic energy is 87% S and 13% Pb. In a polar crystal these are the transverse frequencies.", "Each element's frequency in cm⁻¹, if one of its atoms moved in every primitive cell, all in step, with the other atoms held, as a root mean square over sites and directions: Pb 21 and S 55. The root mean square of all the frequencies at Γ, with the three acoustic ones as zero, is 41 cm⁻¹."]}, "run_times": {"this_calculation": ["Our DFT code, HSEsol DFPT Γ-point phonons with their ground state (2 atoms, 9×9×9 k-mesh): 2.6 min on 16 vCPUs (Intel Xeon)."]}}